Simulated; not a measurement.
{"property": "adsorption energy", "adsorbate": "BuPO3H2", "adsorbate_name": "butylphosphonic acid", "adsorbate_formula": "C4H11O3P", "surface": "Ru(0001), with a quarter layer of O in hcp hollows (2×2)", "series": ["Adsorption of butyl compounds, BuX, on Ru(0001), with a quarter layer of O in hcp hollows (2×2), changing the head group X", "Adsorption of BuPO3H2 on metals with adsorbed O, changing the metal, with its usual cover of O", "Adsorption of BuPO3H2 on the metals, nitrides and oxides that meet in selective deposition, changing the surface", "Adsorption of BuPO3H2 on Ru(0001), changing how the surface is ended"], "definition": "The energy of the slab with one adsorbate, less those of the relaxed clean slab and the free adsorbate, so that a negative one means binding. It has no zero-point, thermal or spin–orbit term.", "method": "Plane-wave PAW DFT, with a dipole correction and Gaussian smearing of 0.2 eV, extrapolated to none. r²SCAN+rVV10 relaxed the slabs at a cutoff of 570 eV with a shifted 2×2 mesh, and their energies are single points with a shifted 3×3 mesh. rev-vdW-DF2 and vdW-DF2 each relaxed the lowest structure and its references again, with no search of its own (so a looser form may be lower in it) and with the slab scaled to its own lattice, at 510 eV (570 for vdW-DF2). The free adsorbate is in a box, at Γ with 0.01 eV of smearing, relaxed from a conformer that the learned potential OrbMol chose. The DFT code's cutoffs are the middle of a smooth edge, and its single points have its search for lower electronic states. The slab's runs have no spin.", "slab": "The slab was cut from the bulk crystal, with 4 atomic layers. The lowest 2 are held at the bulk's places. Its pattern was then repeated in a wider cell. Its cell has 112 Ru and 7 O, and one adsorbate on one side, which is 0.57 per nm².", "search": "The learned potential PET-MAD with D3 and another learned potential proposed poses from 240 starts and 48 further moves. DFT took a few steps in 10 trials, and went on to relax 4. The search was for the whole molecule, and didn't look for its reactions, whose products may lie much lower. Starts were put in contact, so a barrier may lie between the gas and a structure here.", "known_errors": "This sort of face wasn't checked against measurements. On others r²SCAN+rVV10 mostly bound small adsorbates too strongly, with mean errors of 23% for atoms, radicals and CO on bare metals, 31% for other molecules there and 41% on bare conducting compounds. Against the RPA on its own structures, on Cu, Ru, Mo and TiN, r²SCAN+rVV10 bound molecules more strongly by 0.42 eV on average (44%, in 38 cases), and atoms and radicals by 0.45 eV (12%, in 17). rev-vdW-DF2 did so by 21% and 13%. In 70 random cases, two searches that were at least as thorough as this one differed by over 0.05 eV in five (by up to 1.2 eV, or about 50%), and in a sixth only one of them found a minimum with the molecule whole. So a lower structure is missed in a few per cent or more. In 25 cases, 1.3 to 2 times the area moved the energy by 0.02 eV on average (1%), and 0.19 at most. On ten metallic faces two more held layers moved CO's and O's energies by 0.06 eV on average (2%), and by 0.13 at most.", "adsorption_energy_eV": {"r²SCAN+rVV10": -2.27, "rev-vdW-DF2": -1.95, "vdW-DF2": -1.68}, "agreement": "The 3 functionals agree on the sign. They span 0.59 eV, or 26% of r²SCAN+rVV10's value.", "log10_of_the_desorption_rate_per_s": {"about": "Only an estimate, which takes the binding energy for the barrier. Its prefactor of 1e16 per second is assumed, and could be off by two or three powers of ten. Each 0.1 eV of error in the energy is about another, and r²SCAN+rVV10 mostly binds too strongly, so the true rate is probably higher, and may lie outside the range. A reaction may come first.", "150 °C": {"r²SCAN+rVV10": -11, "range_over_the_functionals": [-11, -4]}, "300 °C": {"r²SCAN+rVV10": -4, "range_over_the_functionals": [-4, 1]}}, "in_r²SCAN+rVV10": {"geometry": {"about": "A bond here is a distance within 0.4 Å of the sum of two covalent radii, or 0.3 Å with H.", "binding": "1 of its O is bonded to 1 Ru of the surface. It donates 2 hydrogen bonds.", "bonds_to_the_surface": {"adsorbate O (which had bonds to 1 P) to surface Ru": {"ang": [2.08], "bond_index_ICOBI": [0.29]}}, "hydrogen_bonds_ang": [{"adsorbate O–H···O": 1.66}, {"adsorbate O–H···O": 1.79}], "height_of_its_lowest_O_over_the_outermost_O_ang": 0.85, "its_most_changed_bonds_free_and_adsorbed_ang": {"P–O": [[1.604, 1.561], [1.468, 1.505], [1.601, 1.572]], "O–H": [[0.963, 0.995], [0.964, 0.986]]}, "largest_move_in_the_slab_but_for_H_ang": {"O": 0.06}, "shortest_distance_to_its_periodic_images_ang": 8.18}, "parts_of_the_energy_eV": {"straining_the_slab": 0.07, "straining_the_adsorbate": 0.28, "joining_the_two_in_those_shapes": -2.62}, "rVV10's_term_within_the_whole_eV": -0.67, "bader_charges_e": {"net_on_the_adsorbate's_atoms": 0.07, "at_its_closest_bonds_before_and_after": {"adsorbate O (which had bonds to 1 P)": [-1.54, -1.49], "surface Ru": [-0.01, 0.22]}}, "dipole_of_the_free_adsorbate_debye": 1.45, "work_function_clean_and_covered_eV": [5.29, 4.77], "d_band_centre_of_the_clean_site_from_the_fermi_level_eV": {"Ru": -1.64}, "other_relaxed_structures": [{"binding": "1 of its O is bonded to 1 Ru of the surface. It donates 2 hydrogen bonds.", "closest_bonds": ["adsorbate O (which had bonds to 1 P) to surface Ru, 2.09 Å"], "energy_from_the_same_zero_eV": -2.24}, {"binding": "1 of its O is bonded to 1 Ru of the surface. It donates 1 hydrogen bond.", "closest_bonds": ["adsorbate O (which had bonds to 1 P) to surface Ru, 2.10 Å"], "energy_from_the_same_zero_eV": -2.22}], "structure": {"about": "In Å, from the slab's nearest atom, with z along the outward normal.", "cell_ang": [[14.271, 0.0, 0.0], [-7.136, 12.359, 0.0], [0.0, 0.0, 31.0]], "adsorbate": ["C -3.38 -3.67 2.44", "C -2.85 -2.26 2.70", "C -3.96 -1.31 3.14", "C -3.50 0.12 3.48", "P -2.68 0.93 2.11", "O -3.26 0.45 0.81", "O -2.86 2.48 2.29", "O -1.16 0.62 2.30", "H -3.81 -4.11 3.35", "H -4.17 -3.65 1.69", "H -2.59 -4.34 2.09", "H -2.38 -1.89 1.78", "H -2.06 -2.29 3.46", "H -4.71 -1.27 2.36", "H -4.45 -1.72 4.03", "H -4.37 0.73 3.75", "H -2.81 0.14 4.33", "H -3.36 2.92 1.55", "H -0.66 0.40 1.47"], "nearest_atoms_of_the_slab": ["O 0.00 0.00 0.00", "O -4.04 3.50 0.00", "Ru -3.04 0.57 -1.26", "O -5.08 -1.78 -0.07", "O -1.00 -5.31 -0.05", "Ru -0.51 1.55 -1.20", "Ru -2.43 3.22 -1.19", "Ru -4.06 -4.72 -1.27", "Ru -1.05 -1.27 -1.19", "Ru -3.46 -2.10 -1.19", "Ru -5.64 -0.22 -1.19", "Ru -5.15 2.28 -1.19", "Ru -1.54 -3.75 -1.18", "Ru -6.16 -3.03 -1.18", "Ru 1.64 -0.32 -1.17", "Ru -4.60 5.07 -1.16"]}}, "as_the_other_functionals_relaxed_it": {"rev-vdW-DF2": {"lattice_longer_by_percent": 0.5, "bond_from_its_O_to_Ru_ang": 2.09}, "vdW-DF2": {"lattice_longer_by_percent": 3.6, "bond_from_its_O_to_Ru_ang": 2.17}}, "orbital_levels_from_the_vacuum_eV": {"about": "An empty level within 1.2 eV of the vacuum is left out.", "r²SCAN+rVV10": {"free_adsorbate": {"highest_filled": -7.17}}}, "runs_below": "They are those on the slab with its adsorbate, and any that ran out of memory. The references' had like inputs, and are left out with their warnings. The first steps were stopped after six on purpose, which the DFT code can call a failure.", "run_times": ["relaxations with a learned potential, and not DFT (138 atoms): 41 s on one shared H100.", "search for poses with the learned potential PET-MAD-S 1.6.0 and D3 (138 atoms): 1,938 s on 16 vCPUs (AMD EPYC).", "r²SCAN+rVV10 first steps from several poses in the DFT code, 3 runs (138 atoms): 922 to 2,899 s each on 16 vCPUs (AMD EPYC).", "r²SCAN+rVV10 relaxation, 4 runs (138 atoms): 205 to 1,169 s each on 16 vCPUs (AMD EPYC).", "r²SCAN+rVV10 single point, 3 runs (138 atoms): 519 to 962 s each on 32 vCPUs (AMD EPYC).", "rev-vdW-DF2 relaxation (138 atoms): 929 s on 16 vCPUs (Intel Xeon).", "rev-vdW-DF2 single point (138 atoms): 107 s on 32 vCPUs (AMD EPYC).", "vdW-DF2 relaxation (138 atoms): 1,552 s on 16 vCPUs (Intel Xeon).", "vdW-DF2 single point (138 atoms): 150 s on 32 vCPUs (AMD EPYC)."]}